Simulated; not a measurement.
{"formula": "Fe11Si", "space_group": "Cmmm", "property": "surface energy and work function", "of": {"face": "(0 0 1)", "terminations": ["Fe2Si, with 3 Fe at 1.42 Å beneath it as cut", "3 Fe, with 3 Fe at 1.42 Å and 3 Fe at 2.85 Å beneath it as cut"]}, "method": {"name": "r²SCAN on a slab", "program": "dft", "known_error": "In our r²SCAN tests on four faces of Fe and Ni, work functions were 0.25 to 1.0 eV too low, and Fe's mean surface energy matched measurement; other magnets' are untested."}, "notes": ["The slab was started in the crystal's magnetic order, and no other was tried at the face.", "The surface stress is rough: in our test on one face of a metal, it went from 0.8 to 1.9 N/m with the mesh and the thickness.", "The moments are sizes, for each element's outermost atoms, however deep those lie. Each is within a sphere whose radius is about 0.4 of its atom's shortest bond, so a change in that bond at the face changes the value by that alone.", "The cut breaks 53.3 Fe–Fe (2.45 to 2.88 Å) and 20.5 Fe–Si (2.47 to 2.85 Å) bonds per nm², for the two new faces together.", "The slab's two sides differ, so its energy and stress are their means, and any pair of numbers is in the order of the terminations.", "The slab is bare and stoichiometric. A learned potential (PET-OMat) chose its cut and starting positions, from which r²SCAN relaxed it, with its middle held. A reconstruction may have been missed, and no other thickness was tried.", "The remaining notes are on the crystal's structure and ground state.", "r²SCAN puts the magnetic metals Cr, Fe and Co too low in energy beside many of their compounds, so one that has been made can seem unstable, most of all where that element is among its competing phases.", "r²SCAN can give a metal moments that are too large, or that the real one lacks, and can choose the wrong order."], "values": {"mean_surface_energy_J_per_m2": 2.27, "work_function_eV": [3.77, 3.71], "mean_tensile_surface_stress_averaged_over_directions_N_per_m": 1.7, "outer_atoms_move_out_from_slab_middle_A": [{"Fe": -0.06, "Si": -0.19}, {"Fe": -0.03}], "moment_within_spheres_of_topmost_atoms_μB": [{"Fe": 3.05}, {"Fe": 3.19}], "their_moment_within_spheres_in_the_crystal_μB": [{"Fe": 2.68}, {"Fe": 2.65}]}, "structure": {"cell": {"a": 4.028, "b": 12.113, "c": 5.697}, "sites": [["Fe", "2a", 0, 0, 0], ["Fe", "4i", 0, 0.3336, 0], ["Fe", "4j", 0, 0.336, 0.5], ["Fe", "4l", 0, 0.5, 0.2474], ["Fe", "8n", 0, 0.167, 0.2514], ["Si", "2d", 0, 0, 0.5]], "relaxed_in": "r²SCAN", "starting_structure": "a guess, made by putting other elements into another crystal's structure, and relaxing or resizing it with learned potentials", "slab": {"atoms": 24, "thickness_A": 11.4, "surface_cell": {"a": 4.03, "b": 6.38, "gamma": 108.4}}}, "ground_state": {"method": "r²SCAN", "program": "dft", "energy_above_hull_meV_per_atom": 2, "magnetic_order": "ferromagnetic"}, "run_times": {"this_property": ["The learned potential PET-OMat, first guess at the structure, which DFT may not use (12 atoms): 11 s on 4 vCPUs (AMD EPYC).", "The learned potential PET-OMat, screening and relaxations of candidate slabs, 3 runs (at most 96 atoms): from 22 s (1 face) to 4.1 min (13 faces) on 16 vCPUs (AMD EPYC), summing to 5.4 min.", "r²SCAN relaxation in a fixed cell, 3 runs (spin-polarised, cell with vacuum): from 68 s (24 atoms, 81 k-points, 5 steps) to 2.3 min (72 atoms, 21 k-points, 5 steps) on 16 vCPUs (AMD EPYC), summing to 4.7 min.", "r²SCAN single point, 6 runs (spin-polarised): from 51 s (12 atoms, 2,352 k-points) to 3.2 min (72 atoms, 50 k-points, cell with vacuum) on 16 vCPUs (AMD EPYC), summing to 11 min.", "Together these used 5.6 vCPU-hours.", "These runs were for 3 cuts of its faces together."]}}